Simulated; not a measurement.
{"formula": "CuFeSe2", "space_group": "P-42m", "property": "relaxed structure and ground state", "method": {"name": "B3LYP", "program": "dft", "in_general": "The crystal is relaxed with density functional theory in a plane-wave PAW code, using B3LYP, a hybrid functional that was fitted to molecules, with a fifth of exact exchange, with spin. DFT starts from a learned potential's guess (PET-MAD or PET-OMat) where that lies near the starting structure, and from the starting structure too where the guess goes far. A few collinear magnetic orders are tried wherever a moment survives, and the relaxation keeps the starting symmetry unless such an order lowers it. All this is at 0 K, for perfectly ordered crystals, without zero-point energy, spin–orbit coupling, a Hubbard U or long-range dispersion forces. Here r²SCAN relaxes each crystal first and searches its magnetic orders. B3LYP then relaxes it again on a coarser k-mesh, and its energy is corrected to the usual mesh by the change that r²SCAN shows between the two. In HSE06, where we tested it, that leaves an error of about 2 meV per atom in an insulator, and up to 20 in a metal. Where both functionals give a crystal no moments and a gap of over 0.15 eV, and r²SCAN shows that the coarser mesh displaces its structure, that is corrected in the same way.", "caveats": ["X-rays barely tell Cu from Fe. Here Fe is on two sites in equal numbers, as Mössbauer spectra show. The structure was published in P-42c, but lies within 0.1 Å of one in P-42m with half the cell."]}, "caution": "Some of these results are doubtful; see the notes after them.", "structure": {"cell": {"a": 5.8, "c": 5.791}, "sites": [["Cu", "2e", 0.5, 0, 0], ["Fe", "1a", 0, 0, 0], ["Fe", "1c", 0, 0, 0.5], ["Se", "4n", 0.2364, 0.2364, 0.249]], "relaxed_in": "B3LYP", "starting_structure": "a guess, made by exchanging Cu and Fe in an entry of the Crystallography Open Database", "before_relaxation": {"space_group": "P-42c", "cell": {"a": 5.53, "c": 11.049}, "sites": [["Fe", "2a", 0, 0, 0.25], ["Fe", "2e", 0, 0, 0], ["Cu", "4m", 0, 0.5, 0.0001], ["Se", "8n", 0.2487, 0.2597, 0.1254]]}}, "values": {"volume_Å3_per_atom": 24.35, "density_g_per_cm3": 4.73, "formation_energy_eV_per_atom": -0.494, "band_gap_eV": 1.81, "least_direct_gap_eV": 1.89, "magnetic_order": "antiferromagnetic", "net_spin_moment_μB_per_formula_unit": 0.0, "largest_atomic_spin_moment_μB": 3.55}, "notes_on_the_results": {"notes": ["Relaxed CuFeSe₂: space group P-42m, 8 atoms in the primitive cell, 24.35 Å³ per atom, 4.73 g/cm³", "The crystal began in space group P-42c with 16 atoms in the primitive cell, and ended within 0.03 Å of this higher symmetry.", "Neighbours: Cu has 4 Se at 2.51 Å and 2 Fe at 2.90 Å [CuSe₄ tetrahedron, angles 105 to 114°]. Fe1 has 4 Se at 2.42 Å, 2 Fe at 2.90 Å and 4 Cu at 2.90 Å [FeSe₄ tetrahedron]. Fe2 has 4 Se at 2.42 Å and 2 Fe at 2.90 Å [FeSe₄ tetrahedron]. Se has 2 Fe at 2.42 Å and 2 Cu at 2.51 Å.", "DFT ends in this structure both from the starting structure and from a learned potential's guess.", "Formation energy: −0.494 eV per atom, from fcc Cu (space group Fm-3m), ferromagnetic bcc Fe (space group Im-3m) and trigonal Se (space group P3_121).", "Magnetism: antiferromagnetic, with no net moment. Spins are opposed in all of the Fe1–Fe2 pairs at 2.90 Å. The spins form alternating (102) layers, 2.6 Å apart. The moments within atomic spheres, whose radii are about 0.4 of each atom's shortest bond and so grow with it, are Fe2 ±3.55; Fe1 ±3.45; Cu ±0.03 and 0.00 μB. r²SCAN searched the magnetic orders from 16 collinear starts, and its best with opposed spins was then relaxed in B3LYP, as were parallel spins. In B3LYP it lies 556 meV per Fe below them, give or take 80 on these k-meshes. Only one of the two has a gap, so they may differ in the state of their orbitals and not just in the coupling of their spins. So that difference isn't given as the energy between orders. In r²SCAN itself, the best order with opposed spins lies 374 meV per Fe below parallel spins.", "r²SCAN had relaxed the crystal to 21.46 Å³ per atom.", "In our tests HSE06 gave gaps of over 1 eV to several magnetic chalcogenides of V to Ni that may really be metals. So this one's gap may be false too, and its energy and structure are less sure than usual.", "The first relaxation, in r²SCAN, removed the written distortion, so B3LYP was also started from the starting structure. That start ended within 4 meV per atom of the first, which is too near to rank them on these k-meshes. The first one's result is given.", "Band gap (B3LYP): 1.81 eV, indirect. The least direct gap is 1.89 eV. That is in the zone of the magnetic cell, which is twice as large as the crystal's primitive cell and folds its bands. On this structure r²SCAN's gap is 0.59 eV, and its least direct gap is 0.73 eV."], "on_the_method": {"caveats": ["In our tests HSE06 gave gaps of over 1 eV to several magnetic chalcogenides of V to Ni that may really be metals. So this one's gap may be false too, and its energy and structure are less sure than usual."]}}, "run_times": {"this_calculation": ["The learned potential PET-OMat, first guess at the structure, which DFT may not use (16 atoms): 8 s on 4 vCPUs (Intel Xeon).", "r²SCAN single point, 27 runs: from 8 s (16 atoms, 8 k-points, spin-polarised) to 89 s (16 atoms, 128 k-points, spin-polarised, light settings) on 4 vCPUs (AMD EPYC), summing to 15 min.", "r²SCAN single point, 27 runs (spin-polarised): from 20 s (16 atoms, 75 k-points, light settings) to 1.7 min (16 atoms, 100 k-points, light settings) on 16 vCPUs, summing to 21 min.", "r²SCAN relaxation, 7 runs: from 17 s (16 atoms, 75 k-points, spin-polarised, 4 steps) to 4.0 min (32 atoms, 32 k-points, spin-polarised, 6 steps) on 16 vCPUs, summing to 8.9 min.", "B3LYP single point, 2 runs (32 atoms, spin-polarised): 1.8 min (8 k-points) and 1.8 min (4 k-points) on 32 vCPUs.", "B3LYP single point (16 atoms, 18 k-points, spin-polarised): 47 s on 16 vCPUs (AMD EPYC).", "PBEsol+U single point, 4 runs (spin-polarised): from 8 s (16 atoms, 8 k-points) to 17 s (32 atoms, 4 k-points) on 4 vCPUs (AMD EPYC), summing to 49 s.", "B3LYP single point, 2 runs (32 atoms, spin-polarised): 6.1 min (4 k-points) and 9.8 min (8 k-points) on 32 vCPUs.", "B3LYP single point, 4 runs (16 atoms, spin-polarised): from 3.9 min to 7.9 min (both of those: 8 k-points) on 16 vCPUs, summing to 24 min.", "PBEsol+U single point, 5 runs (16 atoms, 8 k-points, spin-polarised): 16 s to 1.7 min each on 4 vCPUs (AMD EPYC), summing to 3.1 min.", "PBEsol+U search for the lowest filling of the orbitals, 2 runs (16 atoms, 8 k-points, spin-polarised, light settings): 98 s to 2.1 min each on 4 vCPUs (AMD EPYC).", "B3LYP relaxation, 2 runs (32 atoms, spin-polarised, 6 steps): 5.5 min (8 k-points) and 8.2 min (4 k-points) on 32 vCPUs (AMD EPYC).", "B3LYP relaxation, 2 runs (16 atoms, spin-polarised): 5.8 min (8 k-points, 5 steps) and 35 min (16 k-points, 9 steps) on 16 vCPUs.", "r²SCAN single point with band energies, 3 runs (16 atoms, 100 k-points, spin-polarised): from 25 s (bands at 7 k-points) to 65 s (bands at 95 k-points) on 16 vCPUs, summing to 2.4 min.", "B3LYP single point with band energies (16 atoms, 18 k-points, bands at 3 k-points, spin-polarised): 93 s on 16 vCPUs (AMD EPYC).", "Together these used 46 vCPU-hours."]}}